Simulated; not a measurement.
{"film": "amorphous In–Ga oxide (In:Ga = 1:5)", "defect": "one added H", "method": "Plane-wave PAW DFT in VASP 6.6.1, with the potentials In_d, Ga_d_GW, Zn, O and H, at 450 eV, in a periodic amorphous cell of about 72 metal atoms, made self-consistent at the one k-point (¼, ¼, ¼). Each run begins with a rough one in PBEsol, which in a charged cell gives a BRMIX warning, as it starts from neutral atoms. Every run is a single point at a structure that r²SCAN relaxed in our DFT code, in a cell that a learned potential had quenched. A defect's structure is a minimum from a search about one site. It needn't be the lowest there, nor its charge the stable one. The cell has one defect for about 100 O, and a uniform background cancels any charge. Its O are matched to the perfect film's by the least movement, which also names any vacant site, and a distance from the defect is from the nearest of that site and its H. r²SCAN and LAK are meta-GGAs, and HSE06 is a screened hybrid. A shift is a core electron's binding energy, as XPS sees it, less its element's mean in the perfect cell. An initial-state shift has no hole, and is that of the depth of r²SCAN's 1s level, for the metals too. A shift with the hole comes from the cost in total energy of taking an electron from one atom's O 1s, In 3d, Ga 2p or Zn 2p shell and out of the cell, while the valence electrons relax, without spin, and the atoms and the other core electrons are held. That cost less the 1s level's depth is set against its mean over eight O, or two atoms of that metal, drawn at random from the perfect cell, and the difference is added to the initial-state shift. A defect's cell is aligned with the perfect one on the levels of the half of the atoms that lie furthest from the defect. The atoms described are any hydroxyl's O, the nearest metal to any H on metal and, where electrons are trapped, the nearby metal or pair of metals whose spheres gain most s electrons in r²SCAN. Beside an H, those must also match the metals that hold the electrons in our DFT code. If that leaves no O or no metal, the most changed one is added, which is that within 4 Å whose 1s level the defect moves most, up or down. In, Ga and Zn count as bonded to O within 2.65, 2.35 and 2.5 Å, and to H within 2.45, 2.2 and 2.25, and H to O within 1.3.", "film's_making": "The film is modelled by 8 cubic, periodic and stoichiometric cells of 180 atoms, with no surface and no hydrogen of their own. A learned potential cooled each from a melt, at 10 K/ps from 1,900 to 700 K, at no pressure. r²SCAN relaxed the cells to zero pressure, though a cube keeps a shear stress of about 1 GPa, and aged them: it put a vacancy (neutral, and +2) or a proton at each O, or a hydride beside each metal atom, relaxed, undid that and relaxed again, and kept any form that was over 0.04 eV lower with no O–O or metal–metal bond. A wider search can still find lower ones. A sputtered or ALD film isn't made so, and its structure may differ.", "known_errors": "An initial-state shift can have the wrong sign beside a defect: in our first 450 or so defects, r²SCAN's hole added 0.4 to 1.0 eV at a hydroxyl, and took 0.3 to 1.0 eV from a metal with trapped electrons, 0.2 ± 0.1 from a hydride's metal and 0.1 ± 0.2 from an O beside a vacancy. Beside a charged defect that was alone, with no free carriers, the shifts would be roughly 0.2 eV higher for each positive charge and lower for each negative one, which can be 100% of them, and that isn't added. The few drawn atoms leave the zero of the shifts with a hole unsure by about 0.04 eV, or 8% of a shift of 0.5 eV. In five defects' cells, a cutoff of 600 eV or four k-points moved r²SCAN's shifts by at most 0.01 eV, or 2% of their mean size. Between gases, such shifts were within about 5% of those of PySCF with all electrons, though each metal had only two or three gases. No larger cell was tried, and no second code has repeated a film.", "lab_check": "Against hydroxyls' measured O 1s shifts in eight crystalline hydroxides and oxyhydroxides, r²SCAN's were 14% (0.16 eV) off on average, mostly too small, which passes our bar of 25%. LAK's and HSE06's were 12% off. In amorphous InGaZnO₄, ZnGa₂O₄ and ZnAl₂O₄, seven separations of O 1s from a metal's line, less the same in that metal's own oxide, were 92% (0.23 eV) off in r²SCAN, which misses that bar, though the sources themselves scatter by 0.1 to 0.3 eV. The shifts of metal–metal bonds in GaSe and InSe had the right sign and were 33% too small, but are too few for a test. No shift at a vacancy or a hydride was checked.", "series": "XPS shifts: added H atoms in amorphous In–Ga oxide (In:Ga = 1:5)", "cell": {"name": "cell 5, site 147", "atoms_with_no_defect": "In12 Ga60 O108", "side_Å": 12.96, "film's_density_g/cm³": 5.5}, "charge": "+1", "hydrogen_is": "a hydroxyl", "atoms_within_4_Å_of_the_defect_or_described_below,_by_their_numbers_in_this_cell,_xyz_in_Å": "H 180: 0.00 0.00 0.00; O 144: 0.49 0.66 0.64; O 87: -0.31 -0.78 -1.16; Ga 71: 1.98 1.05 -0.42; Ga 47: 0.84 0.22 2.44; O 95: -0.38 -1.41 2.23; Ga 64: 0.50 -2.43 -1.22; Ga 36: -2.18 -1.30 1.22; Ga 15: -1.32 -0.02 -2.52; O 86: -2.35 2.12 0.27; O 122: 2.11 0.99 -2.24; O 89: 3.25 -0.14 0.17; O 130: -2.29 0.23 2.34; O 147: -3.22 -0.75 -0.26; O 78: -1.50 -2.96 0.51; Ga 35: -1.86 2.03 2.04; O 176: 2.07 2.83 0.07; O 100: -2.30 1.50 -2.21; O 115: 1.07 -3.45 0.23; O 110: 2.18 -2.13 -2.03; O 91: -0.15 3.08 -2.00; O 111: 2.04 1.71 2.59; Ga 53: 0.14 -3.23 1.86; Ga 29: -1.68 3.22 -1.02; O 141: 0.00 0.22 -3.87; O 103: 2.23 -0.83 3.06; Ga 23: 1.33 3.21 1.75; O 155: -0.40 3.07 2.39; Ga 62: -3.73 1.07 -0.53", "atoms": [{"line": "O 1s of atom 144", "is": "a hydroxyl's O", "neighbours_(and_how_many_O_each_metal_has)": "Ga at 1.88 Å (4 O), Ga at 1.89 Å (5 O); H at 1.043 Å", "from_the_defect_Å": 1.04, "in_the_perfect_film": "Ga at 1.82 Å (5 O), Ga at 1.85 Å (5 O)", "moved_from_there_Å": 0.42, "initial-state_shift_in_r²SCAN_eV": 1.05, "of_which_the_change_from_the_perfect_film_eV": 1.45, "shift_with_the_hole_eV": {"r²SCAN": 1.45, "LAK": 1.56, "HSE06": 1.49}}, {"line": "Ga 2p of atom 47", "is": "the most changed metal within 4 Å", "neighbours": "O at 1.85, 1.86, 1.89, 1.91 and 2.05 Å; nearest metal Ga at 2.79 Å", "from_the_defect_Å": 2.59, "in_the_perfect_film": "O at 1.82, 1.85, 1.87, 1.91 and 2.13 Å; nearest metal Ga at 2.79 Å", "moved_from_there_Å": 0.07, "initial-state_shift_in_r²SCAN_eV": 0.27, "of_which_the_change_from_the_perfect_film_eV": 0.44, "shift_with_the_hole_eV": {"r²SCAN": 0.31, "LAK": 0.35, "HSE06": 0.34}}], "other_atoms_within_4_Å": {"columns": "the atom (and its neighbours), its distance from the defect in Å, its initial-state shift in r²SCAN, and the change in that from the perfect film, in eV", "rows": ["O 87 (Ga2, was Ga3) 1.44 0.23 0.15", "Ga 71 (4 O, was 5 O) 2.28 0.36 0.28", "O 95 (Ga4) 2.67 0.44 0.12", "Ga 64 (4 O, was 5 O) 2.77 0.35 0.10", "Ga 36 (5 O) 2.82 0.22 0.08", "Ga 15 (4 O) 2.85 0.32 -0.03", "O 86 (Ga3) 3.17 0.29 0.15", "O 122 (In2Ga) 3.23 0.21 0.24", "O 89 (Ga3) 3.26 0.59 0.19", "O 130 (Ga3) 3.28 -0.04 0.10", "O 147 (Ga3) 3.31 0.71 0.11", "O 78 (Ga3) 3.36 0.19 -0.03", "Ga 35 (4 O) 3.43 -0.14 0.11", "O 176 (InGa2) 3.51 0.54 0.53", "O 100 (Ga4) 3.53 0.09 0.01", "O 115 (Ga3) 3.62 0.71 0.09", "O 110 (InGa2) 3.66 0.55 0.39", "O 91 (InGa2) 3.67 -0.26 0.02", "O 111 (Ga3) 3.71 0.17 0.34", "Ga 53 (5 O, was 4 O) 3.73 0.39 -0.13", "Ga 29 (5 O) 3.77 0.04 0.05", "O 141 (In2Ga2) 3.88 0.75 0.19", "O 103 (Ga3) 3.88 0.48 0.08", "Ga 23 (4 O) 3.89 0.08 0.38", "O 155 (InGa2) 3.91 0.11 0.26", "Ga 62 (5 O) 3.92 0.00 0.09"]}, "initial-state_shifts_in_r²SCAN_of_the_cell's_107_O_other_than_a_hydroxyl's": {"mean_change_from_the_perfect_film_of_the_17_within_4_Å_eV": 0.17, "greatest_eV": {"here": 0.75, "at_the_same_sites_in_the_perfect_film": 0.7}, "number_over_+0.8_eV": {"here": 0, "at_the_same_sites_in_the_perfect_film": 0}}, "rough_addition_to_the_shifts_beside_the_defect_if_it_were_alone,_with_no_background_or_free_carriers,_as_a_point_charge_in_the_film's_calculated_static_permittivity_eV": 0.22, "mean_seconds_for_one_hole_on_16_vCPUs,_with_the_last_two_starting_from_r²SCAN's_orbitals": {"the start in PBEsol": 266, "r²SCAN": 406, "LAK": 466, "HSE06": 2301}, "run_times": ["r²SCAN ground state, with core levels and field gradients, in VASP, 2 runs (180 to 181 atoms): 582 to 736 s each on 16 vCPUs (AMD EPYC).", "single points with a core hole in r²SCAN, then LAK, then HSE06, in VASP, 2 runs (181 atoms): 3,242 to 3,639 s each on 16 vCPUs (Intel Xeon).", "LAK ground state, with core levels and field gradients, in VASP (181 atoms): 1,167 s on 16 vCPUs (AMD EPYC).", "HSE06 ground state, with core levels and field gradients, in VASP (181 atoms): 3,139 s on 16 vCPUs (AMD EPYC)."]}